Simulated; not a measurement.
{"film": "amorphous In–Zn oxide (In:Zn = 5:1)", "atoms_in_a_cell": {"In": 60, "Zn": 12, "O": 102}, "method": "Plane-wave PAW calculations in our DFT code, on periodic amorphous cells of about 72 metal atoms, which a learned potential quenched and r²SCAN relaxed. The other methods are single points there, and the nuclei are at rest. DD-PBE0 has 1/ε∞ of exact exchange, and HISS is a double range-separated hybrid. DD-RSH-CAM has Thomas and Fermi's range here, counting the d shells, which isn't fitted to ε(q) as the published method's is. In the gaps that share is 0.244 and that range 1.27 Å⁻¹, while for ε∞ DD-PBE0's share is 1.11 over r²SCAN's ε∞ of the cell. The structures are from the one k-point (¼, ¼, ¼), and the levels and masses from a 2×2×2 mesh that includes Γ. Permittivities are by perturbation theory, with the field on a shifted 2×2×2 mesh. The middle of the smooth cutoff is at 540 eV, or 510 in the hybrids and 570 in TASK, and the ageing's trials were at 330.", "film's_making": "The film is modelled by 7 cubic, periodic and stoichiometric cells of 174 atoms, with no surface and no hydrogen of their own. A learned potential cooled each from a melt, at 30 K/ps from 1,900 to 700 K, at no pressure. Most compositions were cooled more slowly, but those like this one then tend to crystallise. 1 more of this film's cells was dropped for beginning to crystallise. r²SCAN relaxed the cells to zero pressure, though a cube keeps a shear stress of about 1 GPa, and aged them: it put a vacancy (neutral, and +2) or a proton at each O, or a hydride beside each metal atom, relaxed, undid that and relaxed again, and kept any form that was over 0.04 eV lower with no O–O or metal–metal bond. A wider search can still find lower ones. A sputtered or ALD film isn't made so, and its structure may differ.", "definitions": "The gap is from the highest filled level to the lowest empty one. The former is a localised tail state, so it isn't a Tauc gap. An edge's zero is the electrostatic potential within 0.5 Å of the O nuclei, less the free atom's, as a mean. It depends on the PAW datasets, so only changes between films in one method mean anything. Those aren't band offsets, since the zero moves with O's neighbours, as a core level does. The mass is the mean of three at the conduction band's minimum, with no carriers. The ions' part is harmonic and at fixed strain, and one soft mode can raise it greatly, so a film's is its cells' median. A metal atom is bonded to each O within 2.65 Å for In, 2.4 for Ga and 2.5 for Zn. The number of atoms that a state is spread over is the inverse of the sum of their shares' squares. Bragg strength is the mean of the three largest |⟨exp(ik·r)⟩|², and crystal-like atoms are counted by Steinhardt's q₆, each for the more ordered of the cations and the anions. A cell that passed 0.35 or 25% was dropped.", "known_errors": "In one cell of InGaZnO₄, Γ alone gave gaps within 0.05 eV (1.1%) of this mesh's in r²SCAN, TASK, HSE06, PBE0, DD-RSH-CAM and G₀W₀, and finer meshes raised r²SCAN's ε∞ by 0.4%. G₀W₀'s gap there, at Γ, was 21% wider from HSE06 than from r²SCAN. Before any ageing, eight cells of InGaZnO₄ that were three times as large had mean gaps at Γ 11 ± 4% narrower in r²SCAN and 7 ± 2% in HSE06 than eight of this size (with standard errors). So the gap isn't converged in size, probably since a larger cell holds a deeper tail state. In r²SCAN those cells were 1.3 ± 0.8% denser, and their mean bonds 0.1 to 0.2% longer. For ten cells drawn at random across the films, r²SCAN in VASP (at 600 eV, with its own PAW datasets) gave gaps at Γ 1.2 to 2.7% narrower than our DFT code's, and pressures of 0.8 to 1.1 GPa, which our DFT code's stiffnesses turn into 0.8 to 1.2% more volume. With harder datasets, at 750 eV and Γ alone, one of them had −0.6 GPa.", "lab_check": "Against measured films, r²SCAN's densities of InGaZnO₄, In₂O₃ and Ga₂O₃ were 2.3% off and the peaks of six bond lengths 0.9% (root mean squares), within our bars of 5 and 2%. Ten measured gaps, of eight compositions from In:Ga:Zn 1:0:1 to Ga₂O₃, were compared with the nearest of ours. On average HSE06's were 21% too narrow, which misses our bar of 15%, r²SCAN's 56%, TASK's 25% and those of G₀W₀ on r²SCAN 6%, while HISS's were 8% too wide, DD-PBE0's 9% and DD-RSH-CAM's 34%. A measured gap is an extrapolated onset, which leaves out the tail states that set these. HSE06's changes with composition were off by 18% of the measured changes (0.14 eV), within our bar of 50%. With no bar set, for InGaZnO₄ and Ga₂O₃ the root of DD-PBE0's ε∞ was 3 to 5% under the refractive index at 620 to 980 nm, and that ε∞ with the ions' part was 1 and 10% over the static permittivity. The masses and edges weren't checked.", "cell": 2, "structure_in_r²SCAN": {"cube's_side_Å": 13.3101, "positions_Å": ["In 4.927 10.514 10.895", "In 11.326 7.997 4.411", "In 5.092 5.927 11.656", "In 9.598 10.066 1.742", "In 7.500 2.742 3.362", "In 5.930 2.879 6.625", "In 10.948 8.654 8.066", "In 5.450 0.311 4.082", "In 11.317 4.859 11.797", "In 6.521 5.556 8.462", "In 3.902 2.968 3.643", "In 10.741 5.055 3.265", "In 9.765 4.596 8.666", "In 3.464 5.599 6.058", "In 11.391 12.818 2.063", "In 3.005 11.292 2.064", "In 12.781 1.049 12.437", "In 5.821 8.523 0.860", "In 11.962 12.031 9.229", "In 6.234 11.030 7.185", "In 0.372 10.439 3.454", "In 3.477 7.514 9.338", "In 2.662 1.668 6.372", "In 2.620 8.721 0.247", "In 5.634 2.255 0.527", "In 0.841 0.147 4.484", "In 7.318 8.416 9.252", "In 2.127 12.041 11.949", "In 9.211 10.337 6.428", "In 10.223 12.364 12.176", "In 7.972 5.149 0.760", "In 8.072 13.026 1.844", "In 8.540 11.367 9.564", "In 1.454 8.067 6.258", "In 2.044 0.948 1.473", "In 1.292 6.111 11.801", "In 10.903 2.132 3.782", "In 2.536 10.948 8.528", "In 3.358 11.176 5.424", "In 0.860 3.480 4.466", "In 3.906 8.457 3.548", "In 6.370 10.564 3.996", "In 7.603 3.925 11.129", "In 7.193 0.210 11.729", "In 4.589 0.052 8.996", "In 8.109 7.608 2.780", "In 13.295 3.931 1.094", "In 3.536 5.540 1.176", "In 1.864 1.400 9.893", "In 10.603 8.851 11.417", "In 13.020 6.764 8.782", "In 11.395 12.688 5.787", "In 12.782 10.476 0.373", "In 8.325 13.291 5.638", "In 8.985 6.581 6.334", "In 10.216 1.866 10.615", "In 0.806 6.756 3.158", "In 5.986 5.652 3.861", "In 9.845 2.505 0.532", "In 0.609 9.312 10.645", "Zn 8.596 6.705 11.464", "Zn 3.108 3.300 12.580", "Zn 11.172 6.896 0.777", "Zn 9.284 3.002 6.169", "Zn 12.998 3.951 9.218", "Zn 4.999 2.724 10.189", "Zn 12.407 1.948 7.393", "Zn 6.230 8.021 5.779", "Zn 13.225 10.440 6.965", "Zn 7.804 9.823 12.448", "Zn 11.853 4.855 6.311", "Zn 7.767 1.373 8.623", "O 8.532 8.609 11.031", "O 7.735 1.796 6.670", "O 5.805 4.459 10.136", "O 11.125 3.773 10.024", "O 11.952 0.091 7.650", "O 7.182 7.317 7.428", "O 7.275 9.719 5.855", "O 13.119 5.444 10.526", "O 1.199 9.979 1.394", "O 6.654 6.243 1.958", "O 3.161 1.430 8.283", "O 10.721 6.053 5.130", "O 9.880 1.039 2.121", "O 8.652 2.861 9.612", "O 9.295 3.534 4.146", "O 12.160 0.437 3.770", "O 0.193 2.174 9.028", "O 3.075 10.192 11.994", "O 2.902 12.627 0.489", "O 12.126 3.786 4.563", "O 11.233 3.460 1.945", "O 7.718 3.130 1.318", "O 9.681 11.942 0.906", "O 13.134 11.566 5.252", "O 0.558 1.833 5.888", "O 4.323 7.206 0.021", "O 6.381 2.232 11.750", "O 6.283 3.782 4.672", "O 5.828 1.753 8.629", "O 10.637 6.496 8.058", "O 3.245 2.617 10.846", "O 11.290 10.754 7.488", "O 8.523 0.166 9.905", "O 4.782 9.665 5.259", "O 8.226 11.562 11.763", "O 1.376 7.787 9.557", "O 8.170 12.004 7.481", "O 6.557 10.382 9.251", "O 0.434 10.872 8.973", "O 4.732 6.945 4.928", "O 2.993 7.098 7.377", "O 0.293 1.890 0.914", "O 9.761 8.745 3.274", "O 10.140 1.156 5.519", "O 12.934 8.312 7.216", "O 5.519 12.580 10.710", "O 8.291 4.684 7.105", "O 5.080 4.689 7.171", "O 7.108 5.841 12.324", "O 10.095 8.475 6.076", "O 7.816 11.138 2.654", "O 1.942 10.087 6.697", "O 10.921 3.351 7.234", "O 3.525 2.243 0.849", "O 9.711 11.766 5.020", "O 2.058 1.870 3.466", "O 9.037 9.493 8.490", "O 13.269 5.085 7.604", "O 1.292 0.633 11.728", "O 1.893 4.726 13.298", "O 4.193 4.875 2.999", "O 2.488 13.010 5.648", "O 11.538 0.231 10.757", "O 7.628 6.794 4.688", "O 12.004 8.433 9.955", "O 4.330 11.816 7.526", "O 5.952 9.450 12.308", "O 10.418 6.798 12.151", "O 4.602 1.707 5.421", "O 4.802 4.348 13.167", "O 1.778 6.475 4.997", "O 3.177 6.102 10.863", "O 12.039 6.765 2.659", "O 8.043 8.785 0.837", "O 2.435 10.027 3.867", "O 9.271 1.007 12.395", "O 4.531 11.895 3.462", "O 1.275 12.463 2.714", "O 12.098 12.625 0.111", "O 8.306 5.666 9.819", "O 6.118 8.655 3.007", "O 9.510 6.110 1.835", "O 7.580 0.686 3.723", "O 0.988 4.674 2.760", "O 11.867 10.792 2.361", "O 9.248 4.141 12.545", "O 4.071 9.551 1.583", "O 6.671 0.350 0.485", "O 5.626 7.184 9.776", "O 3.797 9.571 9.380", "O 11.509 2.672 12.419", "O 2.558 7.297 2.143", "O 0.244 10.956 11.810", "O 6.396 12.297 5.425", "O 11.059 9.264 0.117", "O 12.499 5.526 0.057", "O 0.980 8.056 12.438", "O 5.466 1.940 2.703", "O 2.741 3.701 5.455", "O 0.023 8.543 4.350", "O 2.764 12.536 9.911", "O 10.587 10.956 10.563"], "greatest_shear_stress_from_being_held_cubic_GPa": 1.1}, "network_in_r²SCAN": {"percent_of_atoms_by_their_number_of_bonds": {"In": {"4": 2, "5": 52, "6": 47}, "Zn": {"4": 67, "5": 33}, "O": {"3": 29, "4": 70, "5": 1}}, "bonds'_quartiles_Å": {"In–O": [2.105, 2.164, 2.231], "Zn–O": [1.964, 2.011, 2.076]}, "percent_of_linked_polyhedra_that_share": {"a corner": 72, "an edge": 27, "a face": 1}, "radius_of_a_cell's_widest_void_to_the_nuclei_Å": 2.8, "Bragg_strength": 0.16, "percent_of_crystal-like_atoms": 0, "mean_Bader_charges_e": {"In": 1.92, "Zn": 1.3, "O": -1.28}}, "edge_states_in_HSE06": {"highest_filled": {"atoms_that_it_is_spread_over": 15, "percent_on": {"In": 4, "Zn": 9, "O": 86}}, "lowest_empty": {"atoms_that_it_is_spread_over": 163, "percent_on": {"In": 42, "Zn": 6, "O": 52}}}, "warnings_on_these_values": ["permittivities: soft_polar_mode"], "values": {"gap, in eV": {"r²SCAN": 0.89, "TASK": 1.76, "HSE06": 1.91, "HISS": 2.81, "DD-PBE0": 2.54, "DD-RSH-CAM": 3.3, "G₀W₀ on r²SCAN": 2.17}, "valence edge against a reference at the O atoms, in eV": {"r²SCAN": -10.29, "TASK": -10.8, "HSE06": -11.07, "HISS": -12.09, "DD-PBE0": -11.43, "DD-RSH-CAM": -12.23}, "conduction edge against a reference at the O atoms, in eV": {"r²SCAN": -9.39, "TASK": -9.04, "HSE06": -9.16, "HISS": -9.28, "DD-PBE0": -8.89, "DD-RSH-CAM": -8.93}, "electron's effective mass, in m₀": {"r²SCAN": 0.193, "TASK": 0.245, "HSE06": 0.219}, "optical permittivity ε∞": {"r²SCAN": 4.49, "DD-PBE0": 4.05}, "ions' part of the static permittivity": {"r²SCAN": 14.4}, "density, in g/cm³": {"r²SCAN": 6.55}, "mean In–O bond, in Å": {"r²SCAN": 2.176}, "mean Zn–O bond, in Å": {"r²SCAN": 2.027}, "mean number of bonds of In": {"r²SCAN": 5.45}, "mean number of bonds of Zn": {"r²SCAN": 4.33}, "mean number of bonds of O": {"r²SCAN": 3.72}}, "ageing_in_r²SCAN": {"trials": 390, "of_which_lowered_the_cell": 3, "lower_forms_taken": 1, "each_cell's_fall_in_energy_eV": [0.53], "like_trials_afterwards_at_random_sites": 24, "falls_of_over_0.04_eV_in_those": []}, "note_on_the_runs": "A run of the ageing, or of its test, holds dozens to hundreds of relaxations, of which only the longest gives the steps and atoms below. A figure in a warning there is one run's.", "run_times": ["anneals by molecular dynamics, and relaxations with a learned potential, and not DFT, 3 runs (174 atoms): 136 to 1,115 s each on one shared H100.", "r²SCAN relaxation of the atoms and the volume, in our DFT code, 2 runs (174 atoms): 12 to 13 s each on one H200.", "r²SCAN relaxations that age the cell, in our DFT code, 2 runs (173 atoms): 139 to 1,212 s each on one H200.", "permittivities by perturbation theory, in r²SCAN and then DD-PBE0, in our DFT code (174 atoms): 196 s on one H200.", "single points in r²SCAN, TASK, HSE06, HISS, DD-PBE0, DD-RSH-CAM, with the search for lower states, in our DFT code (174 atoms): 212 s on one H200.", "G₀W₀ on r²SCAN, in our DFT code (174 atoms): 47 s on one H200.", "effective masses by perturbation theory, in r²SCAN, TASK and HSE06, in our DFT code (174 atoms): 30 s on one H200.", "r²SCAN relaxations that test the cell's ageing, in our DFT code (173 atoms): 105 s on one H200."]}